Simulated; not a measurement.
{"formula": "Cs2TcI2Br4", "space_group": "I4/mmm", "property": "magnetocrystalline anisotropy and orbital moments", "method": {"name": "r²SCAN with spin–orbit coupling, in the projected form, by second variation", "program": "dft", "known_error": "On insulators with first-row d³ or high-spin d⁵ ions in our tests, it missed the measured anisotropy by up to 0.35 meV per magnetic atom. On eight of those in the DFT code, second variation missed by up to 0.13 meV, which was half of that crystal's measured value, and gave the wrong sign for one with a tiny anisotropy. r²SCAN has no unique form for spins that can tilt. On 60 random magnets with small cells, in the DFT code but with older PAW data and coarser k-meshes, the spin–orbit part in its multicollinear form, which we trust less, differed from the projected form's by a median of 21%, and had the other sign for 6. In the projected form, second variation came within 10% of self-consistent runs for 56 of the 58 of those that had both."}, "notes": ["In the calculated order, spins are opposed in all of the Tc–Tc pairs at 7.65 Å and in none at 7.84 Å. The real crystal's pattern can be another.", "With 4d and 5d ions we have set three insulators against measurements, whose sizes are uncertain by a factor of two or three. For SrRu₂O₆ and NaOsO₃ r²SCAN gave the measured easy axis, but a smaller size, by up to about five times, or fifteen with canting left out. For (NH₄)₂ReF₆, with rubidium standing in for its ammonium, it gave about twice the size that a powder's susceptibility suggests, and the other sign.", "The anisotropy is for 0 K, and includes the dipolar energy. We haven't tested the orbital moments against measurements.", "The remaining notes are on the crystal's structure and ground state.", "Without a U, the gap in r²SCAN+rVV10 of a compound with moments on an open d shell can be several times too narrow.", "With spin–orbit coupling a gap in r²SCAN+rVV10 is usually too narrow, so it needn't be nearer the real one than the gap without.", "r²SCAN+rVV10 can choose the wrong magnetic order, or give one to a crystal that really has none."], "values": {"anisotropy_constant_MJ_per_m3": -1.11, "anisotropy_energy_meV_per_magnetic_atom": -2.2, "easy_plane_at_right_angles_to": "c", "direction_is_clear_of_the_known_error": true, "orbital_moments_μB": {"spins along c": {"Tc": 0.015, "I": 0.013, "Br": 0.002}, "spins along a": {"Tc": 0.073, "I": -0.008, "Br": 0.004}}}, "structure": {"cell": {"a": 7.836, "c": 10.555}, "sites": [["Cs", "4d", 0, 0.5, 0.25], ["Tc", "2a", 0, 0, 0], ["I", "4e", 0, 0, 0.2597], ["Br", "8h", 0.2281, 0.2281, 0]], "relaxed_in": "r²SCAN+rVV10", "starting_structure": "a calculated one from the Alexandria database"}, "ground_state": {"method": "r²SCAN+rVV10", "program": "dft", "energy_above_hull_meV_per_atom": 7, "magnetic_order": "antiferromagnetic"}, "notes_on_the_results": {"notes": ["Spin–orbit coupling is added to the collinear state by second variation. In r²SCAN the spin moments within atomic spheres are Tc ±2.22, Br ±0.03 μB. Without spin–orbit coupling, and on a rough k-mesh, the gap is about 1.6 eV.", "The spins lie in the plane at right angles to c. Along c they cost 2.25 meV per magnetic atom more, so K = −1.11 MJ/m³, to within about 0.01 from the k-points and their smearing.", "In meV per magnetic atom, the energy along a less that along c is made of −2.24 from spin–orbit coupling in second variation and −0.01 from the dipolar fields between the atoms (without a sample's shape). Half the change in each element's spin–orbit energy is Cs +0.01, Tc −0.20, I −2.78, Br +0.80. That splits what two elements cause together equally between them, and would add up to the first part if second order were exact.", "Orbital moments are means over a site's atoms, projected on orthogonalised (Löwdin) atomic orbitals, in second variation, and positive where parallel to the atom's spin.", "The dipolar part is summed over the spin density of the run without spin–orbit coupling. It leaves out each atom's field on itself, taking an atom to be all the points that lie nearest to it. With touching spheres as the atoms, it would be +0.00 meV per magnetic atom, in place of −0.01.", "In its projected form, r²SCAN sees the spin density only along the direction that is being tested, so a tilt of the spins away from that direction has no exchange field.", "The finest k-mesh has 216 points, with a smearing of 0.05 eV. The directions are compared by their free energies at that smearing. The PAW data and the cutoff, of 528 eV, are the defaults of the DFT code."]}, "run_times": {"this_property": ["r²SCAN single point (18 atoms, 3×3×3 k-mesh, spin-polarised): 25 s on 8 vCPUs (Intel Xeon).", "NumPy and SciPy, dipolar sum over the spin density: 23 s on 8 vCPUs (Intel Xeon).", "r²SCAN single point with force-theorem magnetic anisotropy, continued from the converged state (18 atoms, 3×3×3 k-mesh, 6×6×6 k-mesh for the non-self-consistent bands, spin-polarised): 4.5 min on 8 vCPUs (Intel Xeon).", "Together these used 43 vCPU-minutes."]}}